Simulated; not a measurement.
{"reaction": "B(NEt2)3 → BH(NEt2)2 + EtN=CHMe", "what": "β-Hydride elimination from NEt2 in tris(diethylamino)borane, in the gas", "ligands": {"NEt2": "diethylamido"}, "about": "Each species is calculated as one uncharged molecule in vacuum, in its lowest form found, whatever its form in a real solid, liquid or vapour. Molecules are chosen to fill series, and some have never been made.", "series": ["β-Hydride elimination from NEt2 in M(NEt2)3, in the gas", "β-Hydride elimination from X in BX3, in the gas", "β-Hydride elimination from NEt2 in B(NEt2)Z2, in the gas"], "method": {"program": "The DFT code, in Gaussian basis sets, with all electrons and scalar relativity (X2C).", "structures": "Shapes, conformers and spins were searched with the learned potential OrbMol-v2. The lowest few of each spin were then relaxed in PBE0-D3(BJ), which also gave the harmonic vibrations. That used x2c-TZVPPall on C and H, and the energies' basis on other atoms.", "energies": "Single points on those structures, each with a search for lower electronic states, in x2c-TZVPPall (quadruple zeta from K on) with added diffuse functions, and with no counterpoise correction. Open shells are unrestricted, and so is a singlet where that lowers it. Each species has the spin that is lowest in ωB97M-V, which is the main method. ωB97M(2) is a double hybrid.", "CCSD(T)": "On restricted Hartree–Fock orbitals, in x2c-TZVPPall, plus MP2's change on going to x2c-QZVPPall with added diffuse functions. Hf to Hg instead have cc-pwCVTZ-PP and cc-pwCVQZ-PP, with core potentials. The valence is correlated, with any shells just under it, and the rest is frozen. It isn't extrapolated to a complete basis.", "thermal_terms": "An ideal gas at 1 bar, of rigid rotors with PBE0-D3(BJ)'s unscaled harmonic vibrations. The entropy of modes under about 100 cm⁻¹ is damped by Grimme's formula. Only one conformer counts, so entropies and free energies of floppy molecules are rough. All the methods share these terms, and the spin–orbit shift.", "charges_and_bond_orders": "Intrinsic charges and spin populations come from the DFT code's own form of intrinsic atomic orbitals, and bond orders are Wiberg–Mayer indices in similar orbitals.", "spin_orbit_coupling": "Only degenerate radicals' first-order lowering is counted, from their PBE0 orbitals, or for a free atom from the DFT code's built-in PBE atom."}, "check_against_measurements": "This kind of step is unchecked, as the check had no such case. On 16 measured enthalpies of reductive elimination (of H2, CH4, SiH4 or a halogen, mostly from groups 13 and 14), ωB97M-V is off by a mean of 11 kJ/mol (3.7%), and passes the marks that were set beforehand.", "check_of_the_search": "Of 139 random reactions that were searched again, with 2.5 times the effort and other random starts, 0 of 263 species and 2 of 32 saddles came out over 4 kJ/mol lower. The largest fall in a barrier was 41 kJ/mol (13%). The reaction enthalpies moved by a mean of 0.1 kJ/mol (0.04%). That leaves out 1 whose repeat hadn't ended.", "products_less_reactants": {"enthalpy_at_298_K_kJ_per_mol": {"ωB97M-V": 136.0, "PBE0-D3(BJ)": 140.2, "r²SCAN-D4": 132.9, "ωB97M(2)": 133.1, "CCSD(T)": 131.4}, "agreement": "The 5 values agree on its sign. They span 9 kJ/mol, or 6% of ωB97M-V's.", "its_parts_kJ_per_mol": {"ωB97M-V electronic energy": 150.8, "spin–orbit shift": 0.0, "PBE0-D3(BJ) zero-point energy": -15.9, "heating to 298 K": 1.1}, "PBE0-D3(BJ)_entropy_at_298_K_J_per_mol_K": 214, "ωB97M-V_Gibbs_energy_at_1_bar_kJ_per_mol": {"298 K": 72, "500 K": 25, "700 K": -21}, "D3(BJ)_dispersion's_part_of_PBE0's_value_kJ_per_mol": 28.6}, "barrier": {"path": "One step, in the reactant's spin, in which a hydrogen moves from the ligand's β carbon to the centre, through a four-membered ring. No other mechanism was searched, and one may be faster.", "search": "It's the lowest found in 48 tries with the learned potential OrbMol-v2, refined in PBE0-D3(BJ). Only the potential's own saddle, which lies close by, was followed downhill to both sides.", "check_against_measurements": "This reaction counts as unchecked, as the check had too few cases like it. A check on 9 measured activation energies (of β-hydride elimination from alkyls of B, Al and Ga, and of the decay of SiH4, Si2H6 and GeH4) missed its marks, as only 5 gave a saddle in PBE0. With ωB97M-V added for such saddles, 9 of the same cases give one, and ωB97M-V is off by a mean of 10 kJ/mol (6.3%), and most on Si2H6, whose saddle lies under its products. Its changes between like molecules are 83% off, and too few are clear for a verdict.", "from_the_separate_reactants_to_the_saddle_without_tunnelling": {"enthalpy_at_298_K_kJ_per_mol": {"ωB97M-V": 278.4, "PBE0-D3(BJ)": 272.4, "r²SCAN-D4": 263.8, "ωB97M(2)": 282.9, "CCSD(T)": 283.6}, "agreement": "The 5 values agree on its sign. They span 20 kJ/mol, or 7% of ωB97M-V's.", "its_parts_kJ_per_mol": {"ωB97M-V electronic energy": 297.2, "spin–orbit shift": 0.0, "PBE0-D3(BJ) zero-point energy": -19.0, "heating to 298 K": 0.3}, "PBE0-D3(BJ)_entropy_at_298_K_J_per_mol_K": 17, "ωB97M-V_Gibbs_energy_at_1_bar_kJ_per_mol": {"298 K": 273, "500 K": 269, "700 K": 265}, "D3(BJ)_dispersion's_part_of_PBE0's_value_kJ_per_mol": -5.2}, "saddle_in_PBE0-D3(BJ)": {"imaginary_wavenumber_cm⁻¹": 528, "breaking": [{"bond": "C–H", "length_Å": 1.784, "order": 0.16}, {"bond": "B–N", "length_Å": 1.729, "order": 0.58}], "forming": [{"bond": "B–H", "length_Å": 1.308, "order": 0.67}], "moving_hydrogen's_intrinsic_charge_e": -0.04, "centre's_intrinsic_charge_e": 0.2, "atoms_Å": "B 0.000 0.000 0.000; C -0.393 -0.362 -3.232; C -0.728 0.235 -1.910; N -0.052 1.167 -1.274; C 1.200 1.650 -1.830; C 1.545 3.000 -1.236; H -0.890 -1.324 -3.350; H 0.679 -0.485 -3.374; H -0.767 0.304 -4.017; H -1.754 0.095 -1.574; H -0.418 -1.029 -0.691; H 1.105 1.745 -2.916; H 2.009 0.938 -1.632; H 0.760 3.726 -1.452; H 2.485 3.372 -1.648; H 1.651 2.930 -0.154; C 1.693 -2.831 0.271; C 2.065 -1.467 -0.295; N 1.382 -0.365 0.334; C 2.162 0.471 1.212; C 2.681 -0.240 2.454; H 2.212 -3.635 -0.258; H 1.946 -2.894 1.331; H 0.618 -2.998 0.175; H 1.871 -1.476 -1.376; H 3.146 -1.316 -0.198; H 3.019 0.919 0.680; H 1.523 1.297 1.527; H 1.852 -0.637 3.041; H 3.250 0.450 3.081; H 3.341 -1.070 2.194; C -2.520 -1.443 1.594; C -1.314 -0.607 2.009; N -0.942 0.405 1.050; C -1.736 1.605 1.072; C -1.258 2.627 2.096; H -2.762 -2.191 2.352; H -2.314 -1.965 0.656; H -3.404 -0.819 1.447; H -1.512 -0.142 2.983; H -0.455 -1.268 2.157; H -1.706 2.065 0.083; H -2.788 1.362 1.277; H -1.219 2.196 3.098; H -0.256 2.978 1.843; H -1.925 3.494 2.128"}}, "rates": {"method": "Transition-state theory for this one path, with no tunnelling or recrossing. It's capped where the step or its reverse would outrun the collisions of hard spheres 5 Å across. It's the forward rate alone, in the high-pressure limit, so a small molecule at a reactor's pressure can be far slower, and a surface far faster. The rates aren't checked against measurements, and an error of 10 kJ/mol changes one 8-fold at 300 °C. The methods share their entropies, whose error can be tenfold too, and isn't in the spread.", "200 °C": {"log10_of_the_rate_per_s": {"ωB97M-V": -16.8, "PBE0-D3(BJ)": -16.2, "r²SCAN-D4": -15.2, "ωB97M(2)": -17.3, "CCSD(T)": -17.4}, "spread_across_methods_in_powers_of_ten": 2.2, "in_ωB97M-V": {"set_by": "the saddle", "ΔH_kJ_per_mol": 279, "log10_of_the_prefactor_of_exp(−ΔH/RT)_per_s": 13.9}}, "300 °C": {"log10_of_the_rate_per_s": {"ωB97M-V": -11.3, "PBE0-D3(BJ)": -10.8, "r²SCAN-D4": -10.0, "ωB97M(2)": -11.8, "CCSD(T)": -11.8}, "spread_across_methods_in_powers_of_ten": 1.8, "in_ωB97M-V": {"set_by": "the saddle", "ΔH_kJ_per_mol": 279, "log10_of_the_prefactor_of_exp(−ΔH/RT)_per_s": 14.0}}, "400 °C": {"log10_of_the_rate_per_s": {"ωB97M-V": -7.5, "PBE0-D3(BJ)": -7.0, "r²SCAN-D4": -6.4, "ωB97M(2)": -7.8, "CCSD(T)": -7.9}, "spread_across_methods_in_powers_of_ten": 1.5, "in_ωB97M-V": {"set_by": "the saddle", "ΔH_kJ_per_mol": 279, "log10_of_the_prefactor_of_exp(−ΔH/RT)_per_s": 14.1}}}, "species": [{"species": "B(NEt2)3", "name": "tris(diethylamino)borane", "formula": "C12H30BN3", "spin": "singlet", "starts_relaxed": {"by the learned potential": 60, "by DFT, until clearly higher": 2}, "in_PBE0-D3(BJ)": {"bonds_to_the_centre": [{"ligand": "NEt2", "count": 3, "distances_Å": {"B–N": 1.439}, "bond_order": 1.12, "relaxed_force_constant_N_per_m": 517, "ligand's_intrinsic_charge_e": -0.11}], "angles_degrees": {"N–B–N": [120]}, "centre's_charge_e": {"intrinsic": 0.34, "Bader": 2.24}, "dipole_moment_D": 0.0, "highest_filled_level_eV": -5.81, "orbital_gap_eV": 5.52, "zero_point_energy_kJ_per_mol": 1116.4, "entropy_at_298_K_J_per_mol_K": 601, "strongest_harmonic_infrared_bands_[cm⁻¹,km/mol]": [[1304, 392], [1468, 497], [1477, 242], [2995, 321], [3125, 365]], "atoms_Å": "B 0.000 0.000 0.000; C 0.049 2.443 -2.648; C 0.606 1.105 -2.185; N -0.311 0.349 -1.361; C -1.559 -0.036 -1.983; C -1.384 -0.946 -3.189; H 0.808 2.995 -3.205; H -0.257 3.049 -1.793; H -0.815 2.324 -3.304; H 0.924 0.528 -3.064; H 1.504 1.283 -1.594; H -2.146 0.843 -2.281; H -2.150 -0.559 -1.231; H -0.856 -0.449 -4.006; H -2.358 -1.258 -3.572; H -0.820 -1.841 -2.918; C 2.771 -2.304 -0.012; C 2.270 -0.964 -0.529; N 1.357 -0.298 0.374; C 1.886 0.052 1.674; C 3.052 1.027 1.616; H 3.398 -2.788 -0.764; H 3.370 -2.198 0.894; H 1.932 -2.967 0.213; H 1.741 -1.124 -1.468; H 3.134 -0.328 -0.766; H 1.076 0.505 2.244; H 2.196 -0.841 2.234; H 3.922 0.599 1.114; H 3.362 1.306 2.625; H 2.767 1.936 1.082; C -2.213 -1.969 2.051; C -1.030 -1.013 2.068; N -1.046 -0.052 0.987; C -2.173 0.854 0.954; C -2.274 1.747 2.181; H -2.110 -2.711 2.846; H -2.268 -2.496 1.096; H -3.162 -1.453 2.208; H -0.988 -0.515 3.046; H -0.110 -1.590 1.978; H -2.062 1.482 0.070; H -3.120 0.311 0.829; H -2.457 1.174 3.093; H -1.353 2.316 2.320; H -3.100 2.453 2.068"}}, {"species": "BH(NEt2)2", "name": "bis(diethylamino)borane", "formula": "C8H21BN2", "spin": "singlet", "starts_relaxed": {"by the learned potential": 48, "by DFT, until clearly higher": 2}, "in_PBE0-D3(BJ)": {"bonds_to_the_centre": [{"ligand": "H", "count": 1, "distances_Å": {"B–H": 1.202}, "bond_order": 0.95, "relaxed_force_constant_N_per_m": 356, "ligand's_intrinsic_charge_e": -0.01}, {"ligand": "NEt2", "count": 2, "distances_Å": {"B–N": 1.417}, "bond_order": 1.24, "relaxed_force_constant_N_per_m": 578, "ligand's_intrinsic_charge_e": -0.06}], "angles_degrees": {"H–B–N": [115], "N–B–N": [130]}, "centre's_charge_e": {"intrinsic": 0.13, "Bader": 2.11}, "dipole_moment_D": 1.03, "highest_filled_level_eV": -5.81, "orbital_gap_eV": 5.63, "zero_point_energy_kJ_per_mol": 772.5, "entropy_at_298_K_J_per_mol_K": 485, "strongest_harmonic_infrared_bands_[cm⁻¹,km/mol]": [[1554, 497], [2562, 121], [3045, 165], [3121, 148], [3129, 160]], "atoms_Å": "B 0.000 0.000 0.000; H 0.179 0.661 0.987; C 0.790 2.913 -1.546; C 1.493 1.655 -1.061; N 0.669 0.462 -1.160; C 0.657 -0.118 -2.487; C 1.778 -1.120 -2.714; H 1.457 3.777 -1.492; H 0.458 2.814 -2.582; H -0.088 3.115 -0.930; H 1.792 1.785 -0.021; H 2.417 1.504 -1.632; H -0.308 -0.585 -2.682; H 0.742 0.689 -3.222; H 1.694 -1.960 -2.022; H 2.754 -0.658 -2.553; H 1.755 -1.510 -3.735; C -0.656 -2.417 2.286; C -1.415 -1.367 1.492; N -0.848 -1.121 0.176; C -1.257 -2.094 -0.816; C -2.548 -1.720 -1.526; H 0.367 -2.084 2.469; H -0.609 -3.369 1.753; H -1.137 -2.599 3.250; H -2.462 -1.672 1.382; H -1.424 -0.429 2.046; H -0.459 -2.244 -1.543; H -1.386 -3.063 -0.323; H -2.840 -2.493 -2.242; H -3.365 -1.596 -0.813; H -2.436 -0.777 -2.064"}}, {"species": "EtN=CHMe", "name": "N-ethylethanimine", "formula": "C4H9N", "smiles": "CC=NCC", "spin": "singlet"}], "run_times": ["search over shapes, conformers and spins, with the learned potential OrbMol-v2, 3 runs (14 to 46 atoms): 39 to 491 s each on 4 vCPUs (AMD EPYC).", "PBE0-D3(BJ) relaxations and vibrations, in the DFT code, 2 runs (32 to 46 atoms): 137 to 507 s each on 16 vCPUs (AMD EPYC, Intel Xeon).", "single points in four functionals, with PBE0's charges and bond orders, in the DFT code, 3 runs (32 to 46 atoms): 131 to 444 s each on 16 vCPUs (AMD EPYC).", "PBE0-D3(BJ) relaxations and vibrations, in the DFT code (14 atoms): 23 s on 4 vCPUs (AMD EPYC).", "single points in four functionals, with PBE0's charges and bond orders, in the DFT code (14 atoms): 47 s on 4 vCPUs (AMD EPYC).", "CCSD(T) in a triple-zeta basis, and MP2 in a quadruple-zeta one, in the DFT code, 3 runs (32 to 46 atoms): 42 to 196 s each on one H200.", "CCSD(T) in a triple-zeta basis, and MP2 in a quadruple-zeta one, in the DFT code (14 atoms): 19 s on 16 vCPUs (AMD EPYC).", "search for the saddle point, with the learned potential OrbMol-v2 (46 atoms): 2,248 s on 4 vCPUs (AMD EPYC).", "PBE0-D3(BJ) saddle search and vibrations, in the DFT code (46 atoms): 527 s on 16 vCPUs (AMD EPYC)."]}